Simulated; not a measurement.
{"formula": "Bi4Pd6O19", "space_group": "I23", "property": "orbital make-up of the electronic states", "method": {"name": "r²SCAN, with Löwdin's projections of the states", "program": "our DFT code", "known_error": "In our tests on 61 crystals, our DFT code and VASP agreed within 0.05 eV on a centre and 1 point on a share nine times in ten, but another choice of orbitals often changes a share by 10 to 60% of itself, and typically moves a centre by 0.1 eV, or by 0.3 for an early metal's d and 0.7 for a metal's p."}, "notes": ["Our DFT code projects the states on free atoms' orbitals, made orthogonal by Löwdin's method, and our own script averages over energy, so counts and shares are approximate.", "A shell's centre is the mean energy of the middle 80% of its filled states, over all its element's atoms, and its marks are the means around their 10% and 90% points. Its count includes its share of the bonds, so a formally empty shell has one too.", "What a shell has below the lowest energy that is counted, as in the 2s bands of N, O and F, is left out, so its count can be short.", "Energies are from the Fermi level, and states are counted down to −12 eV, or −17 for Bi 6s. A shell may have gaps between its marks, so its centre is a mean and needn't be a level. Weight in a distant band can pull a mark far out, and the centre too.", "Densities of states are of both spins, and are converged to about 5%, except beside narrow peaks and in dips. Those at the Fermi level are averaged over about 0.1 eV, so beside a steep edge they take in its tail.", "The rest of the states lies in shells that aren't named, such as most elements' outer s, or in no orbital, as between the atoms. Most metals' empty p shells aren't projected on, so their neighbours' counts and shares take in part of that weight.", "These states are calculated without spin–orbit coupling, which would split Bi 6p."], "structure": {"cell": {"a": 8.88}, "sites": [["Bi", "8c", 0.1588, 0.1588, 0.1588], ["Pd", "12e", 0.159, 0.5, 0], ["O", "2a", 0, 0, 0], ["O", "12d", 0.336, 0, 0], ["O", "24f", 0.0321, 0.2837, 0.6774]], "relaxed_in": "r²SCAN", "starting_structure": "a calculated one from the Alexandria database"}, "values": {"filled_shells": {"Bi 6s": {"electrons_per_atom": 1.8, "centre_eV": -8.92, "lower_mark_eV": -10.1, "upper_mark_eV": -2.6}, "Bi 6p": {"electrons_per_atom": 1.2, "centre_eV": -3.59, "lower_mark_eV": -6.5, "upper_mark_eV": -1.2}, "Pd 4d": {"electrons_per_atom": 7.8, "centre_eV": -4.14, "lower_mark_eV": -6.6, "upper_mark_eV": -1.0}, "O 2p": {"electrons_per_atom": 4.8, "centre_eV": -3.11, "lower_mark_eV": -6.4, "upper_mark_eV": -0.8}}, "states_at_the_fermi_level_per_eV_per_atom": 0.49, "mean_states_per_eV_per_atom_in_ranges_from_the_fermi_level": {"−1.5 to 0 eV": 0.71, "−0.3 to 0 eV": 0.39, "0 to 0.3 eV": 0.23, "0 to 1.5 eV": 0.046}, "shares_at_the_fermi_level_percent": {"O 2p": 61, "Pd 4d": 26, "Bi 6s": 7, "Bi 6p": 3, "the rest": 3}, "states_at_the_fermi_level_per_eV_per_atom_of_its_element": {"Bi 6s": 0.24, "Bi 6p": 0.096, "Pd 4d": 0.62, "O 2p": 0.45}}, "ground_state": {"method": "r²SCAN", "program": "our DFT code", "energy_above_hull_meV_per_atom": 78, "magnetic_order": "none"}, "notes_on_the_results": {"notes": ["Within 1.5 eV of the Fermi level the density of states, per eV and atom and averaged over about 0.1 eV, is highest (1.09) at −0.55 eV. Unaveraged, it is under 0.002, as in a gap or a very light band, from about +0.22 to +1.47 eV.", "The remaining notes are on the crystal's structure and ground state.", "The ground state's Fermi level lies about 0.2 eV below a gap of about 1.3 eV, with 2 holes between them for every 29 atoms."]}, "run_times": {"this_property": ["Our DFT code, r²SCAN single point with density of states (29 atoms, 6×6×6 k-mesh, 11×11×11 k-mesh for the density of states): 2.3 min on 16 vCPUs (Intel Xeon)."]}}